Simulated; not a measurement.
{"formula": "Li4CuWO6", "space_group": "C2", "property": "effective masses", "method": {"name": "r²SCAN without spin–orbit coupling or phonons, as the bare bands' conductivity masses, averaged over each edge's carriers at 300 K", "program": "The DFT code and BoltzTraP2 26.3.1"}, "notes": ["A carrier's mass is the harmonic mean over directions.", "The distance to the next band is the least at one k-point, among the states within 0.1 eV of the edge.", "The moments are held in their order, which a real crystal may have lost at 300 K. Another order, even of nearly the same energy, can halve or double a heavy mass.", "Values are capped at 50 mₑ. A heavier mass is only rough, and the interpolation's noise can make it far too light.", "The remaining notes are on the crystal's structure and ground state.", "r²SCAN can choose the wrong magnetic order, or give one to a crystal that really has none."], "caution": "Some of these results are doubtful; see the notes after them.", "values": {"electron_mass_mₑ": 12, "electron_masses_by_direction_mₑ": {"along a": 7.7, "along b": 8.6, "normal to the ab plane": "over 50"}, "electron_density_of_states_mass_mₑ": 12, "effective_density_of_conduction_states_at_300_K_per_cm3": 1.1e+21, "distance_to_the_next_conduction_band_of_its_spin_eV": 1.13, "hole_mass_mₑ": 18, "hole_masses_by_direction_mₑ": {"along b": 10, "at 6° from a": 17, "at 6° from the normal to the ab plane": "over 50"}, "hole_density_of_states_mass_mₑ": 16, "effective_density_of_valence_states_at_300_K_per_cm3": 1.7e+21, "distance_to_the_next_valence_band_of_its_spin_eV": 0.51}, "structure": {"cell": {"a": 5.031, "b": 8.979, "c": 5.026, "beta": 107.72}, "sites": [["Li", "2a", 0, 0, 0], ["Li", "2a", 0, 0.3247, 0], ["Li", "2a", 0, 0.6747, 0], ["Li", "2b", 0, 0.1756, 0.5], ["Cu", "2b", 0, 0.8397, 0.5], ["W", "2b", 0, 0.5102, 0.5], ["O", "4c", 0.2258, 0.5008, 0.2593], ["O", "4c", 0.236, 0.6526, 0.738], ["O", "4c", 0.2417, 0.3482, 0.7214]], "relaxed_in": "r²SCAN", "starting_structure": "a calculated one from the Open Quantum Materials Database"}, "ground_state": {"method": "r²SCAN", "program": "dft", "energy_above_hull_meV_per_atom": 68, "magnetic_order": "antiferromagnetic", "kind_of_order_is_decided_in_this_method": false}, "notes_on_the_results": {"notes": ["Electrons: 7.66 mₑ along a, 8.58 along b and 200 normal to the ab plane, with a harmonic mean of 11.9. Their density-of-states mass, with all bands and valleys, is 12.4 mₑ. At the edge's own wavevector, the next band of its spin lies 1.34 eV higher. Among the states within 0.1 eV of the edge, that vertical distance falls to about 1.13 eV.", "Holes: 10.2 mₑ along b, 17.2 at 6° from a and 81 at 6° from the normal to the ab plane, with a harmonic mean of 17.8. Their density-of-states mass, with all bands and valleys, is 16.3 mₑ. At the edge's own wavevector, the next band of its spin lies 0.56 eV lower. Among the states within 0.1 eV of the edge, that vertical distance falls to about 0.51 eV.", "The gap of these bands, 1.01 eV, is well under HSE06's, 3.41, but HSE06 can overstate the gaps of such compounds, so either may be the nearer.", "The magnetic cell is twice as large as the crystal's primitive cell. That folds the bands, so the next band can be the same one, brought from another wavevector.", "The remaining notes are on the crystal's structure and ground state.", "The magnetic order is undecided, since the lowest states are too close to rank with confidence.", "The gap depends on the order: in r²SCAN and on the same k-points, another state, with a net moment of 1.0 μB per formula unit, has a gap that is 0.15 eV narrower.", "Without a U, the gap in r²SCAN of a compound with moments on an open d shell can be several times too narrow."], "on_the_method": {"known_error": "We have no test on magnets or on bands as narrow as its electrons' and holes', whose masses depend strongly on the functional, and whose real carriers often hop as small polarons."}}, "run_times": {"this_property": ["r²SCAN single point with band energies, 5 runs (24 atoms, 225 k-points, spin-polarised): from 29 s (bands at 1 k-point) to 2.1 min (bands at 320 k-points) on 16 vCPUs (Intel Xeon), summing to 6.9 min.", "BoltzTraP2, band interpolation and Boltzmann transport (24 atoms, 4 bands, 203 irreducible k-points): 3 s on 4 vCPUs (AMD EPYC).", "Together these used 1.9 vCPU-hours."]}}